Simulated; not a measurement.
{"material": "amorphous SiO₂/largely crystalline HfO₂ with an oxide layer of 50% Ag and 50% Sn", "family": "dipole layers between amorphous silica and largely crystalline hafnia", "design": {"dopant": "Ag", "codopant": "Sn", "share": 50}, "added_cations_1e14_per_cm2": {"Ag": 3.63, "Sn": 3.63}, "method": "Learned potentials made this structure. NEP89 quenched the two films, and PET-MAD relaxed them, and then, with every mass set to 25 u, melted the middle of the stack at 5000 K, held it at 3200 K for 4.5 ps, cooled it to 1400 K in 9 ps and then to 100 K, and relaxed it. r²SCAN at 500 eV (PAW, Γ point, dipole correction) then relaxed it for up to 12 steps, towards 0.12 eV/Å. Atoms tagged 0 stayed where the potentials put them, and those tagged 2 moved as one body. The undoped stacks' and crystalline oxides' values were calculated beforehand in the DFT code, with the same PAW files. A threshold shift is the vacuum step of a blank, which is the same stack with a layer of HfO₂, less this stack's.", "check_against_measurements": "This method missed its check: for six elements, differences between mean shifts were 0.32 V off, where 0.25 was allowed and predicting no change gives 0.44. That supports a large change's direction, and not its size. The other quantities are unchecked. No measured shift was compared for Ag. No measured shift was compared for Sn.", "limits": "There is no silicon channel, gate metal or fixed charge, and the layer was put at the interface by hand. The potentials have no explicit long-range electrostatics. PET-MAD's energies favour large dipoles more than r²SCAN's do, so it probably exaggerates differences between layers. The slab's free faces can set its gap. The melt's height is fixed by an assumed volume for each oxide, which the added thickness mostly repeats.", "note": "This is one small glass. Its step scatters from glass to glass by 0.6 to 1.2 V, depending on the layer, so only the mean of many is a prediction. A state's shares are as the DFT code divides it among the atoms, and another division would give other shares.", "zero_of_the_shifts": "The blank only adds HfO₂ to HfO₂, which should shift nothing, yet its vacuum step lies 0.26 ± 0.05 V from that of the stack with no layer, for an unknown cause. So the zero of these shifts is unsure by about that much, and those from the blank were mostly more negative than the measured ones.", "threshold_shift_of_all_cells_V": {"mean": -0.548, "standard_error": 0.089, "cells": 108, "mean_from_the_stack_with_no_layer": -0.274}, "r2SCAN": {"vacuum_step_hafnia_less_silica_eV": -0.177, "slab_gap_eV": 2.075, "highest_filled_state_shares": {"O": 0.51, "Si": 0.0, "Hf": 0.03, "Ag": 0.46, "Sn": 0.0}, "lowest_empty_state_shares": {"O": 0.52, "Si": 0.03, "Hf": 0.04, "Ag": 0.24, "Sn": 0.16}, "threshold_shift_V": -0.707, "largest_force_left_eV_per_angstrom": 0.433, "dopants": {"Ag": {"effective_coordination_number": 3.31, "oxygen_bond_angstrom": 2.319, "share_of_its_oxygens_on_Si": 0.5, "share_of_its_oxygens_on_Hf": 0.57}, "Sn": {"effective_coordination_number": 4.44, "oxygen_bond_angstrom": 1.999, "share_of_its_oxygens_on_Si": 0.33, "share_of_its_oxygens_on_Hf": 0.67}}, "Si_O_Si_bridges": 43, "oxygens_on_one_Si": 10, "O_O_bonds": 0}, "structure_from_the_learned_potentials": {"cell_angstrom": [10.5, 10.5, 29.0], "elements": "O Si O O O O Si O O O Si O O Si O O Si Si Si O O Si O O O Si Si O Si O O O Si O O Si Si O O Si O Si O Si O O O O Si Si O O Si O O Si O O Si O O O O O O O Si O O O Si O O O Hf O O O O O Hf O O Hf O O Hf O O O Hf O O O Hf O O O Hf O Hf O O O O O O O O O O O Hf O O Hf Hf Hf O O Hf O O Hf Hf Hf Hf Hf Hf Hf O O O Hf Hf Hf O O O O O O Hf O O O O O O O O Ag Ag O Sn Sn O Sn Ag Sn O Ag", "tags": "010010001011001101110100101100110100100110001000000100100001011101101111112212221112112212212112212111222112122222112122222121222111111121111212111111111111111111", "positions_angstrom": [[7.891, 5.193, 6.419], [9.32, 2.061, 10.583], [6.822, 0.282, 8.148], [1.609, 0.13, 8.099], [1.8, 2.077, 10.311], [0.536, 1.276, 5.977], [8.693, 3.921, 7.083], [8.406, 7.182, 8.12], [4.873, 8.048, 14.946], [0.491, 7.145, 8.012], [8.778, 4.878, 10.109], [7.842, 1.809, 9.963], [2.058, 3.404, 5.469], [9.74, 7.282, 9.059], [9.842, 6.065, 10.12], [7.167, 9.07, 10.063], [4.563, 2.6, 8.357], [5.073, 7.597, 16.547], [3.997, 4.412, 13.103], [7.313, 5.3, 10.62], [5.439, 8.671, 7.852], [9.369, 0.453, 13.16], [3.94, 5.146, 5.33], [1.858, 6.798, 5.739], [2.48, 4.771, 9.72], [4.308, 0.776, 6.029], [5.794, 5.734, 10.955], [9.774, 1.516, 11.999], [6.03, 9.64, 9.002], [7.02, 7.79, 5.946], [4.737, 9.624, 10.055], [5.475, 7.301, 11.322], [7.302, 1.797, 8.415], [9.637, 8.556, 10.062], [4.41, 7.724, 5.584], [0.564, 7.515, 6.416], [8.369, 8.711, 11.133], [9.622, 7.086, 5.788], [4.414, 2.258, 5.28], [2.797, 3.351, 10.514], [8.349, 1.066, 14.243], [1.221, 1.483, 8.901], [6.127, 2.892, 8.455], [3.434, 6.524, 6.066], [5.344, 4.843, 12.236], [3.928, 3.719, 7.403], [5.436, 10.142, 5.671], [4.317, 1.161, 7.62], [8.194, 6.815, 6.54], [3.628, 3.622, 5.814], [8.135, 2.38, 7.131], [0.003, 5.815, 15.552], [0.884, 2.815, 6.398], [3.536, 6.479, 7.676], [10.154, 1.458, 9.32], [1.424, 10.497, 6.477], [8.848, 4.271, 8.644], [2.868, 0.084, 5.741], [5.616, 8.594, 6.235], [9.326, 3.673, 11.044], [0.703, 9.109, 6.158], [8.212, 7.402, 12.108], [2.989, 3.634, 12.078], [3.516, 8.756, 12.291], [10.112, 3.799, 6.31], [4.129, 2.69, 9.883], [3.467, 5.99, 9.214], [1.507, 2.741, 7.914], [4.956, 5.453, 9.61], [8.563, 9.878, 12.23], [4.224, 8.314, 10.901], [3.195, 7.356, 10.068], [1.739, 8.23, 14.978], [1.781, 9.801, 17.393], [10.086, 0.67, 22.191], [8.339, 10.053, 21.904], [0.87, 1.582, 17.924], [6.587, 9.731, 23.715], [8.337, 7.33, 21.712], [8.334, 2.08, 21.704], [8.032, 2.308, 15.777], [10.003, 2.801, 15.365], [2.896, 0.896, 15.329], [4.836, 8.584, 23.293], [10.003, 6.175, 20.128], [2.884, 8.727, 19.762], [1.335, 8.586, 23.296], [1.335, 4.807, 21.906], [6.585, 6.923, 16.479], [4.835, 10.054, 21.901], [8.335, 3.331, 23.29], [1.651, 6.689, 17.722], [8.336, 4.805, 21.904], [4.177, 6.317, 16.923], [8.469, 4.819, 19.181], [3.087, 2.039, 23.66], [3.09, 7.29, 23.669], [8.976, 6.655, 17.886], [6.586, 5.919, 22.195], [2.941, 5.915, 19.946], [1.564, 7.352, 19.683], [4.408, 3.491, 14.328], [4.834, 4.806, 21.905], [6.582, 7.291, 23.663], [6.585, 2.039, 23.658], [0.957, 4.309, 18.273], [6.888, 3.327, 19.542], [4.832, 7.331, 21.709], [8.063, 4.126, 17.329], [4.834, 2.08, 21.704], [10.082, 2.038, 23.663], [1.335, 10.055, 21.903], [3.085, 0.67, 22.189], [1.332, 7.333, 21.714], [7.207, 4.088, 14.953], [8.153, 1.711, 19.591], [8.337, 8.583, 23.295], [0.022, 7.374, 16.839], [3.084, 9.732, 23.716], [1.332, 2.082, 21.706], [4.834, 3.331, 23.29], [10.087, 9.73, 23.719], [10.083, 7.288, 23.672], [3.041, 5.003, 18.09], [10.085, 5.921, 22.198], [4.876, 2.351, 19.539], [1.334, 3.333, 23.292], [6.588, 0.668, 22.188], [3.084, 5.921, 22.197], [10.173, 10.402, 18.136], [9.626, 3.278, 19.742], [3.213, 0.899, 20.046], [6.381, 0.873, 20.06], [4.139, 2.316, 15.969], [8.57, 7.763, 19.588], [3.418, 10.067, 18.472], [6.585, 4.479, 23.718], [7.164, 6.225, 19.827], [10.099, 0.8, 20.042], [0.004, 8.493, 18.924], [3.104, 3.382, 19.401], [10.085, 4.478, 23.72], [1.102, 2.602, 19.543], [3.084, 4.479, 23.72], [10.083, 9.334, 16.305], [4.404, 1.312, 17.865], [8.637, 1.356, 17.586], [4.842, 8.89, 17.482], [4.935, 3.905, 17.515], [2.585, 3.796, 16.35], [3.208, 5.771, 13.535], [6.724, 7.749, 13.677], [6.604, 10.422, 17.378], [0.264, 10.433, 13.775], [1.349, 10.175, 15.395], [6.39, 4.94, 16.555], [8.26, 9.606, 18.885], [0.61, 3.998, 16.323], [8.038, 4.094, 12.991], [3.24, 7.663, 13.896], [6.091, 1.775, 15.928], [9.395, 6.524, 13.758]]}, "structure_after_r2SCAN": {"cell_angstrom": [10.5, 10.5, 29.0], "elements": "O Si O O O O Si O O O Si O O Si O O Si Si Si O O Si O O O Si Si O Si O O O Si O O Si Si O O Si O Si O Si O O O O Si Si O O Si O O Si O O Si O O O O O O O Si O O O Si O O O Hf O O O O O Hf O O Hf O O Hf O O O Hf O O O Hf O O O Hf O Hf O O O O O O O O O O O Hf O O Hf Hf Hf O O Hf O O Hf Hf Hf Hf Hf Hf Hf O O O Hf Hf Hf O O O O O O Hf O O O O O O O O Ag Ag O Sn Sn O Sn Ag Sn O Ag", "tags": "010010001011001101110100101100110100100110001000000100100001011101101111112212221112112212212112212111222112122222112122222121222111111121111212111111111111111111", "positions_angstrom": [[7.891, 5.193, 6.419], [9.324, 2.088, 10.577], [6.822, 0.282, 8.148], [1.609, 0.13, 8.099], [1.811, 2.086, 10.308], [0.536, 1.276, 5.977], [8.693, 3.921, 7.083], [8.406, 7.182, 8.12], [4.695, 8.166, 14.742], [0.491, 7.145, 8.012], [8.799, 4.9, 10.101], [7.854, 1.859, 9.947], [2.058, 3.404, 5.469], [9.74, 7.282, 9.059], [9.865, 6.086, 10.126], [7.158, 8.96, 9.945], [4.563, 2.6, 8.357], [4.827, 7.484, 16.27], [3.978, 4.577, 13.031], [7.349, 5.341, 10.614], [5.439, 8.671, 7.852], [9.231, 0.404, 13.039], [3.94, 5.146, 5.33], [1.858, 6.798, 5.739], [2.556, 4.777, 9.803], [4.308, 0.776, 6.029], [5.834, 5.809, 10.923], [9.624, 1.671, 12.083], [6.03, 9.64, 9.002], [7.02, 7.79, 5.946], [4.753, 9.69, 10.04], [5.472, 7.37, 11.307], [7.302, 1.797, 8.415], [9.66, 8.588, 9.998], [4.41, 7.724, 5.584], [0.564, 7.515, 6.416], [8.359, 8.722, 11.016], [9.622, 7.086, 5.788], [4.414, 2.258, 5.28], [2.839, 3.328, 10.563], [8.141, 0.758, 14.162], [1.221, 1.483, 8.901], [6.127, 2.892, 8.455], [3.434, 6.524, 6.066], [5.318, 4.934, 12.173], [3.928, 3.719, 7.403], [5.436, 10.142, 5.671], [4.317, 1.161, 7.62], [8.194, 6.815, 6.54], [3.628, 3.622, 5.814], [8.135, 2.38, 7.131], [-0.194, 5.645, 15.298], [0.884, 2.815, 6.398], [3.536, 6.479, 7.676], [10.17, 1.403, 9.365], [1.424, 10.497, 6.477], [8.848, 4.271, 8.644], [2.868, 0.084, 5.741], [5.616, 8.594, 6.235], [9.485, 3.702, 10.928], [0.703, 9.109, 6.158], [8.23, 7.484, 12.05], [3.085, 3.519, 12.148], [3.435, 8.869, 12.173], [10.112, 3.799, 6.31], [4.144, 2.673, 9.884], [3.505, 6.0, 9.219], [1.507, 2.741, 7.914], [5.021, 5.514, 9.558], [8.472, 10.014, 11.927], [4.218, 8.369, 10.859], [3.219, 7.389, 10.02], [1.535, 8.206, 14.753], [1.583, 9.962, 17.156], [9.77, 0.697, 21.798], [8.023, 10.08, 21.511], [0.443, 1.768, 17.404], [6.271, 9.758, 23.322], [8.021, 7.357, 21.318], [8.018, 2.107, 21.311], [7.78, 2.247, 15.441], [9.774, 2.678, 14.931], [2.686, 0.891, 14.936], [4.52, 8.611, 22.9], [9.681, 6.206, 19.733], [2.563, 8.717, 19.482], [1.019, 8.613, 22.903], [1.019, 4.834, 21.513], [6.24, 6.644, 16.033], [4.519, 10.082, 21.508], [8.019, 3.358, 22.897], [1.356, 6.71, 17.371], [8.02, 4.832, 21.511], [3.746, 6.329, 16.484], [8.09, 4.854, 18.727], [2.771, 2.066, 23.267], [2.774, 7.317, 23.276], [8.632, 6.65, 17.498], [6.27, 5.946, 21.802], [2.641, 5.929, 19.565], [1.237, 7.356, 19.311], [4.442, 3.996, 14.47], [4.517, 4.833, 21.512], [6.266, 7.318, 23.27], [6.269, 2.066, 23.265], [0.677, 4.361, 17.964], [6.562, 3.366, 19.193], [4.516, 7.358, 21.316], [7.697, 4.038, 16.919], [4.517, 2.107, 21.311], [9.766, 2.065, 23.27], [1.019, 10.082, 21.51], [2.769, 0.697, 21.796], [1.016, 7.36, 21.321], [7.154, 3.955, 14.445], [7.835, 1.774, 19.222], [8.021, 8.61, 22.902], [-0.271, 7.285, 16.478], [2.768, 9.759, 23.323], [1.016, 2.11, 21.313], [4.518, 3.358, 22.897], [9.771, 9.757, 23.326], [9.767, 7.315, 23.279], [2.737, 5.024, 17.738], [9.769, 5.948, 21.805], [4.582, 2.421, 19.167], [1.018, 3.36, 22.899], [6.271, 0.695, 21.795], [2.768, 5.948, 21.804], [9.838, 10.401, 17.764], [9.289, 3.333, 19.318], [2.902, 0.895, 19.661], [6.063, 0.904, 19.644], [3.83, 2.28, 15.756], [8.264, 7.763, 19.222], [3.24, 9.995, 18.231], [6.269, 4.506, 23.325], [6.835, 6.258, 19.443], [9.839, 0.858, 19.624], [-0.296, 8.501, 18.54], [2.768, 3.367, 19.049], [9.769, 4.505, 23.327], [0.763, 2.627, 19.178], [2.768, 4.506, 23.327], [9.884, 9.296, 15.98], [4.126, 1.289, 17.503], [8.304, 1.326, 17.238], [4.703, 8.731, 17.304], [4.619, 3.906, 17.244], [2.286, 3.697, 16.03], [3.036, 5.895, 13.137], [6.774, 7.725, 13.739], [6.344, 10.31, 16.87], [0.146, 10.32, 13.503], [1.162, 10.151, 15.165], [6.005, 4.652, 15.914], [7.986, 9.603, 18.464], [0.316, 3.724, 16.119], [8.876, 3.982, 13.102], [3.086, 7.731, 13.717], [5.791, 1.876, 15.567], [9.44, 6.598, 13.566]]}, "run_times": ["melt and quench of 2 cells with the learned potential PET-MAD, 64 runs (162 atoms): 2,588 to 4,811 s each on 4 vCPUs (AMD EPYC, Intel Xeon).", "r²SCAN relaxation, 127 runs (162 atoms): 123 to 1,212 s each on 16 vCPUs (AMD EPYC, Intel Xeon).", "HSE06 single point, 3 runs (162 atoms): 427 to 565 s each on 16 vCPUs (AMD EPYC)."]}